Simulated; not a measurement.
{"formula": "Cs3Na3MgBr8", "space_group": "R-3m", "property": "band gap", "method": {"name": "HSE06, without phonons or spin–orbit coupling, but for the values that name the coupling", "program": "dft"}, "notes": ["The change that spin–orbit coupling makes to the gap is from HSE06 made self-consistent with it."], "values": {"band_gap_eV": 5.1, "gap_type": "direct", "valence_top_at": "Γ", "conduction_bottom_at": "Γ", "least_direct_gap_eV": 5.1, "band_gap_with_spin_orbit_eV": 4.93, "least_direct_gap_with_spin_orbit_eV": 4.93}, "structure": {"cell": {"a": 8.609, "c": 24.675}, "sites": [["Cs", "9d", 0.5, 0, 0.5], ["Na", "9e", 0.5, 0, 0], ["Mg", "3a", 0, 0, 0], ["Br", "6c", 0, 0, 0.2683], ["Br", "18h", 0.1525, 0.8475, 0.0611]], "relaxed_in": "r²SCAN+rVV10", "starting_structure": "a calculated one from the Alexandria database"}, "ground_state": {"method": "r²SCAN+rVV10", "program": "dft", "energy_above_hull_meV_per_atom": 73, "band_gap_eV": 4.46, "magnetic_order": "none"}, "notes_on_the_results": {"on_the_method": {"known_error": "In our tests on ten ionic halides to which it gave 4 to 6 eV, HSE06 was 1.1 to 2.6 eV narrower than the measured band gap."}}, "run_times": {"this_property": ["HSE06 single point with band energies (15 atoms, 16 k-points, bands at 2 k-points): 35 s on 16 vCPUs (Intel Xeon).", "r²SCAN+SOC single point with band energies (15 atoms, 16 k-points, with a search for the band edges over many further k-points): 15 s on 16 vCPUs (Intel Xeon).", "HSE06+SOC single point (15 atoms, 16 k-points): 44 s on 16 vCPUs (AMD EPYC).", "r²SCAN single point, 2 runs (15 atoms): 9 s (25 k-points) and 18 s (108 k-points) on 4 vCPUs (Intel Xeon).", "r²SCAN single point with band energies (15 atoms, 25 k-points, bands at 28 k-points): 9 s on 16 vCPUs (Intel Xeon).", "r²SCAN single point with band energies (15 atoms, 25 k-points, bands at 3 k-points): 10 s on 4 vCPUs (Intel Xeon).", "Together these used 30 vCPU-minutes."]}}